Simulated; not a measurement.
{"formula": "La3Ag2In2", "space_group": "C2/m", "property": "optical response and colour of a metal", "method": {"name": "r²SCAN", "program": "dft", "known_error": "In our tests on 21 metals, its reflectance near 633 nm missed the measured one by 4 percentage points in the median, but by 19 to 28 in copper, TiN and AuAl₂, and in an earlier test by 38 in VN."}, "notes": ["The spectrum is that of independent particles, without local fields or spin–orbit coupling. The free electrons' damping isn't calculated, but taken as 0.1 eV. The transitions between bands are smeared by 0.1 eV, and their lifetimes, which would smooth peaks and dips, are left out.", "A reflectance is a flat surface's at normal incidence, and the colour is that of its mirror reflection in daylight. They and ε are means over polarisations. The film is free-standing and has that mean ε, and the sunlight is AM1.5G. The sphere is far smaller than the wavelength, and a value for a range is a mean over photon energy.", "r²SCAN puts the filled d bands of Ag too high, so any transitions from them begin too low, in a true metal by some tenths of an eV. r²SCAN misplaces the f levels of La, so the transitions from or to them are unreliable.", "The lowest plasmon is taken as the first energy at which ε₁ rises through zero with an ε₂ under 2, or under 5 if that zero is sharp. The strongest peak of energy loss can lie far higher. Over 8 eV ε₁ often grazes zero, so the plasmon can be many eV wide, and another zero could have counted. Its energy hasn't been tested against measurement."], "structure": {"cell": {"a": 11.739, "b": 4.778, "c": 7.759, "beta": 107.51}, "sites": [["La", "2a", 0, 0, 0], ["La", "4i", 0.1696, 0, 0.6438], ["Ag", "4i", 0.313, 0, 0.064], ["In", "4i", 0.4577, 0, 0.6648]], "relaxed_in": "r²SCAN", "starting_structure": "a calculated one from the Alexandria database"}, "values": {"unscreened_plasma_energy_of_free_electrons_eV": 2.22, "least_unscreened_plasma_energy_over_polarisations_eV": 1.88, "polarisation_of_plasmon_and_onset": "in the direction in which the crystal conducts best", "lowest_plasmon_eV": 11.03, "interband_onset_eV": null, "reflectance_percent": {"450 nm": 48, "550 nm": 53, "633 nm": 57, "650 nm": 57}, "permittivity_at_633_nm": {"ε1": -5.0, "ε2": 15}, "interband_ε2": {"0.5 eV": 65, "0.75 eV": 52, "1 eV": 37, "1.25 eV": 27, "1.5 eV": 23, "2 eV": 14, "3 eV": 6.5, "5 eV": 7.4}, "plasmonic_quality_−ε1/ε2_at_633_nm": 0.34, "colour_CIELAB": {"L*": 78, "a*": 1, "b*": 6, "C*": 6}, "sunlight_absorbed_by_an_opaque_piece_percent": 43, "daylight_through_a_10_nm_film_percent": 34, "width_of_hyperbolic_range_eV": 0.0, "absorption_of_a_small_sphere_in_water_um2_per_um3": {"400 to 700 nm": 27, "700 to 1350 nm": 5.9}, "mean_interband_ε2_from_800_to_2500_nm": 39}, "ground_state": {"method": "r²SCAN", "program": "dft", "energy_above_hull_meV_per_atom": 40, "magnetic_order": "none"}, "notes_on_the_results": {"notes": ["The free electrons' plasma energy is 2.22 eV (2.5 along b, 2.2 at 4° from a and 1.9 nearly perpendicular to the ab plane). The plasmon is given for light polarised in the direction in which the crystal conducts best. That polarisation's ε₁ first rises through zero at 0.37 eV, but with an ε₂ of 75 that is too damped to count as a plasmon. The lowest zero that is sharp, or has little loss, is the plasmon at 11.03 eV.", "Up to 8 eV, the mean ε₂ of the transitions between bands has a local peak of 8.6 at 4.5 eV. For light polarised in the direction in which the crystal conducts best, the ε₂ of the transitions between bands is already over 1 at 0.3 eV, the lowest energy that is looked at, so no onset is given. A clear window, in which it stays under 1 just above the plasmon, is looked for only where the plasmon lies under 5 eV.", "At 633 nm, depending on the polarisation, the reflectance runs from 54 to 60%, a contrast of 6 points.", "The absorption of a small sphere of it in water has no strong, clear peak between 0.5 and 5 eV, but rises to 66 μm² per μm³ by 5 eV. The sphere's plasmon needs ε₁ near −3.5 and a small ε₂.", "From 3.56 eV to 4.91 eV, ε₁ is negative for one polarisation and positive for another, and that is the widest of several such stretches. But to count as hyperbolic it has to be larger in size than ε₂ in both, and no such range is 0.05 eV wide. Within that stretch it comes nearest at 3.96 eV, where ε is −1.7 + 7.2i at 24° from c and 3.1 + 6.1i at 41° from a."]}, "run_times": {"this_property": ["r²SCAN single point with independent-particle optics (7 atoms, 288 k-points, 142 bands, k·p interpolation between the k-points): 2.1 min on 4 vCPUs (AMD EPYC)."]}}